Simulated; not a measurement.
{"formula": "CsNbB2O6", "space_group": "Pmn2_1", "property": "point defect", "of": {"defect": "interstitial H"}, "method": {"name": "HSE06 supercell at one k-point, with the atoms held where r²SCAN left them after a search in PBEsol, and corrected for its size", "program": "VASP 6.6.1, with our DFT code for the band gap and the permittivities, and pydefect 0.10.1 for the correction"}, "notes": ["Charges from +1 to −1 were calculated, in a supercell of 80 atoms whose images lie 11.0 Å apart. There, at one mean-value k-point, away from Γ, VASP relaxed eleven defect structures with PBEsol, and then, with r²SCAN, the best at each charge that the defect held. A relaxation stops, often at its first step in the second functional, once it is predicted to gain under 4 meV more in the first or 8 meV in the second, and that gain is counted. One that runs out of steps may have up to 50 meV left. The size correction (after Kumagai and Oba) uses a static permittivity of 8.4 to 10.6 by axis.", "Only its likeliest places were calculated, so a lower one may have been missed. Only the nearest neighbours are listed, so longer bonds may be left out.", "In such a compound of Nb, HSE06's gap may be too wide as well as too narrow, and the levels' depths err with it.", "The remaining notes are on the crystal's structure and ground state.", "In a wide-gap oxide of Ti, V, Nb, Ta, Mo or W, the gap in r²SCAN is typically 0 to 15% below the measured edge of absorption, by our tests."], "caution": "Some of these results are doubtful; see the notes after them.", "structure": {"cell": {"a": 7.579, "b": 3.996, "c": 9.766}, "sites": [["Cs", "2a", 0, 0.0305, 0], ["Nb", "2a", 0, 0.3859, 0.3897], ["B", "4b", 0.1632, 0.5111, 0.678], ["O", "2a", 0, 0.5346, 0.7439], ["O", "2a", 0, 0.937, 0.3889], ["O", "4b", 0.1765, 0.4408, 0.5429], ["O", "4b", 0.191, 0.4346, 0.2551]], "relaxed_in": "r²SCAN", "starting_structure": "a measured one from the Crystallography Open Database"}, "values": {"host_band_gap_eV": 4.82, "stable_charges": [1, 0, -1], "transition_levels": [{"charges": "+1/0", "above_valence_band_eV": 3.89, "below_conduction_band_eV": 0.93}, {"charges": "0/-1", "above_valence_band_eV": 4.21, "below_conduction_band_eV": 0.61}]}, "ground_state": {"method": "r²SCAN", "program": "our DFT code", "energy_above_hull_meV_per_atom": 0, "magnetic_order": "none"}, "notes_on_the_results": {"notes": ["VASP then ran HSE06 on four of the defect's structures and on the perfect cell, with the atoms held. Those are the states that were stable in r²SCAN or might become so, and the hybrid hasn't tested any other charge. The valence-band top is the perfect cell's highest level, moved by r²SCAN's step from its k-point to the true top, and the gap of 4.8 eV is HSE06's by our DFT code.", "As the Fermi level rises through the gap, the defect's charge goes from +1 to 0, then −1. (+1/0) lies 3.89 eV above the valence-band top and 0.93 eV below the conduction-band bottom. (0/−1) lies 4.21 eV above the valence-band top and 0.61 eV below the conduction-band bottom.", "Counting from the valence-band top, the study from r²SCAN's energies, in the same gap, has (+1/0) at 3.66 eV; (0/−1) unsettled at 4.27 eV. That study's energy at a charge of 0 isn't plain r²SCAN's, whose self-interaction tends to spread a carrier. The trapped electron's energy is taken from its orbital, as calculated in the same structure without that carrier.", "At a charge of +1, it has 1 O at 0.97 Å. At a charge of 0, with one unpaired electron and 69% of the atoms' spin on two Nb, it has 1 O at 0.98 Å. At a charge of −1, it has 1 B at 1.24 Å.", "At a charge of 0, HSE06 leaves a force of 1.1 eV/Å, net of any in the perfect cell, on an atom, so that state might gain up to some tenths of an eV by relaxing. With self-interaction taken out, the study in r²SCAN traps an electron 1.16 eV from the conduction-band bottom, at a charge of 0. Methods can differ by half an eV or more on such a carrier, even on one structure."], "on_the_method": {"known_error": "This sort of defect wasn't checked systematically, but donors' levels deeper than 0.1 eV were 0.3 eV from measured ones on average, and anion vacancies' 0.5 eV."}}, "run_times": {"this_property": ["Our DFT code, r²SCAN single point (20 atoms, 36 k-points): 16 s on 4 vCPUs (Intel Xeon).", "Our DFT code, HSE06 single point with band energies (20 atoms, 20 k-points, bands at 4 k-points): 45 s on 16 vCPUs (AMD EPYC).", "Our DFT code, r²SCAN single point with band energies (20 atoms, 72 k-points, bands at 4 k-points): 23 s on 4 vCPUs (AMD EPYC).", "Our DFT code, r²SCAN DFPT Γ-point phonons, permittivity and Born charges with their ground state (20 atoms, 36 k-points, further k-points of its own for the field's response): 57 s on 16 vCPUs (AMD EPYC).", "pydefect, finite-size charge corrections, 20 runs: 2 to 5 s each on 4 vCPUs, summing to 54 s.", "Its runs, timed or not, include those on the perfect crystal, and the semilocal search for the defect's structures."]}}